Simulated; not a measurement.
{"formula": "CaIr4Zn8", "space_group": "I4/mmm", "property": "electric field gradients and quadrupole couplings", "method": {"name": "r²SCAN", "program": "dft", "known_error": "These runs use's own PAW data, which differ from the ground state's."}, "notes": ["The gradients are for atoms at rest. Vzz is the tensor's principal value of largest size. A coupling is the size of eQVzz/h, for the isotope's tabulated quadrupole moment Q (Stone, IAEA, INDC(NDS)-0833, 2021). A site's number counts its element's sites in the structure's order.", "Spin–orbit coupling is left out, which can move the gradients at and beside Ir. In our tests it moved some heavy elements' by next to nothing, and Bi's in Bi₂Se₃ by over half."], "caution": "Some of these results are doubtful; see the notes after them.", "values": {"sites": {"Ca": {"Vzz_1e21_V_per_m2": 2.45, "asymmetry": 0.0, "isotope": "43Ca", "quadrupole_coupling_size_MHz": 2.41, "highest_NQR_line_MHz": 0.517}, "Ir": {"Vzz_1e21_V_per_m2": -31.2, "asymmetry": 0.15, "Vzz_axis": "along c (towards a neighbouring Ir)", "isotope": "191Ir", "quadrupole_coupling_size_MHz": 617, "highest_NQR_line_MHz": 309}, "Zn1": {"Vzz_1e21_V_per_m2": 11.4, "asymmetry": 0.8, "isotope": "67Zn", "quadrupole_coupling_size_MHz": 33.6, "highest_NQR_line_MHz": 9.19}, "Zn2": {"Vzz_1e21_V_per_m2": 10.6, "asymmetry": 0.85, "isotope": "67Zn", "quadrupole_coupling_size_MHz": 31.3, "highest_NQR_line_MHz": 8.48}}}, "structure": {"cell": {"a": 8.547, "c": 5.575}, "sites": [["Ca", "2a", 0, 0, 0], ["Ir", "8f", 0.25, 0.25, 0.25], ["Zn", "8i", 0.3262, 0, 0], ["Zn", "8j", 0.2671, 0.5, 0]], "relaxed_in": "r²SCAN", "starting_structure": "a calculated one from the Alexandria database"}, "ground_state": {"method": "r²SCAN", "program": "dft", "energy_above_hull_meV_per_atom": 0, "magnetic_order": "none"}, "notes_on_the_results": {"notes": ["By Löwdin's projections in the DFT code, Ir's d orbitals hold 8.52 electrons, and dxy + dx²−y² − (dxz + dyz)/2 − dz² is +0.12, with z along the axis of Vzz. These counts move charge from anions to cations, so they compare only between sites with like neighbours, and to about 0.03 electron. A positive imbalance makes Vzz more positive, but uneven p orbitals, which aren't counted, often outweigh it.", "The gradient at Ir is less sure than the known error says.", "At Ca, Zn1 and Zn2, a coarser mesh of k-points may change the gradient by up to a quarter, or by 0.04 × 10²¹ V/m² where it is small.", "Where the asymmetry is near 1, Vzz's sign and axis say little."]}, "run_times": {"this_property": ["r²SCAN single point with electric field gradients (13 atoms, 1,215 k-points): 72 s on 4 vCPUs (Intel Xeon).", "r²SCAN single point with electric field gradients on a coarser k-mesh as a check (13 atoms, 500 k-points): 51 s on 4 vCPUs (Intel Xeon).", "r²SCAN single point (13 atoms, 500 k-points): 42 s on 4 vCPUs (AMD EPYC).", "Together these used 11 vCPU-minutes."]}}